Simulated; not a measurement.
{"formula": "SrC2", "space_group": "I4/mmm", "property": "relaxed structure and ground state", "method": {"name": "LAK", "program": "VASP 6.6.1", "in_general": "The crystal is relaxed with density functional theory in VASP, a plane-wave PAW code, using LAK, a meta-GGA functional, with spin. DFT starts from a learned potential's guess (PET-MAD or PET-OMat) where that lies near the starting structure, and from the starting structure too where the guess goes far. A few collinear magnetic orders are tried wherever a moment survives, and the relaxation keeps the starting symmetry unless such an order lowers it. All this is at 0 K, for perfectly ordered crystals, without zero-point energy, spin–orbit coupling, a Hubbard U or long-range dispersion forces. VASP gives the energies, forces and stresses, and our own optimiser moves the atoms and the cell, with the stress corrected for the finite cutoff."}, "values": {"volume_Å3_per_atom": 19.38, "density_g_per_cm3": 3.19, "formation_energy_eV_per_atom": -0.117, "band_gap_eV": 2.16, "least_direct_gap_eV": 2.93, "magnetic_order": "none"}, "structure": {"cell": {"a": 4.123, "c": 6.839}, "sites": [["Sr", "2a", 0, 0, 0], ["C", "4e", 0, 0, 0.4082]], "relaxed_in": "LAK", "starting_structure": "a calculated one from the Materials Project", "before_relaxation": {"space_group": "I4/mmm", "cell": {"a": 4.098, "c": 6.813}, "sites": [["Sr", "2a", 0, 0, 0], ["C", "4e", 0, 0, 0.4079]]}}, "notes_on_the_results": {"notes": ["Relaxed SrC₂: space group I4/mmm, 3 atoms in the primitive cell, 19.38 Å³ per atom, 3.19 g/cm³", "Neighbours: Sr has 10 C (2 at 2.79 and 8 at 2.98 Å). C has 1 C at 1.26 Å and 5 Sr (1 at 2.79 and 4 at 2.98 Å).", "Formation energy: −0.117 eV per atom, from fcc Sr (space group Fm-3m) and graphite (space group P6_3/mmc).", "Magnetism: no moments survive from a start with parallel spins.", "Band gap (LAK): 2.16 eV, indirect, from a point near k = (0, 0, 0.76) to the zone-boundary point k = (0.5, 0.5, 0). The least direct gap is 2.93 eV, at the zone-boundary point k = (0.5, 0.5, 0). Here k is in the reciprocal axes of the conventional cell."]}, "run_times": {"this_calculation": ["VASP, LAK single point, 2 runs (3 atoms): 28 s (75 k-points, spin-polarised, light settings) and 31 s (7×7×7 k-mesh) on 4 vCPUs (AMD EPYC).", "The learned potential PET-OMat, finite-difference Hessian to precondition DFT's relaxation (3 atoms): 11 s on 4 vCPUs (AMD EPYC).", "VASP, LAK relaxation (3 atoms, 75 k-points, 3 steps): 58 s on 4 vCPUs (AMD EPYC).", "VASP, LAK single point with band energies (3 atoms, 144 k-points, bands at 119 k-points): 1.9 min on 4 vCPUs (AMD EPYC).", "Together these used 16 vCPU-minutes."]}}